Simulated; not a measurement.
{"formula": "FrN4", "space_group": "P6/mmm", "property": "band gap", "method": {"name": "HSE06, without phonons or spin–orbit coupling", "program": "dft", "known_error": "In our tests HSE06 and r²SCAN disagreed on which magnets are half-metals, as on Co₂MnSi and Co₂FeSi, and we have no test of one spin's gap against measurement."}, "notes": ["HSE06 exaggerates a metal's splitting of the spins, and can make a half-metal of one that really has no such gap, or no moments.", "The calculation keeps the crystal's symmetry, so it could miss a gap that needs orbitals or charges to order, or atoms to pair.", "The remaining notes are on the crystal's structure and ground state.", "Nearly all the compounds of Fr from which the hull is built are copies of like elements' compounds, so a missing competing phase is likelier than usual.", "r²SCAN makes azides too stable beside N₂. So an azide can seem stable though the real one would release energy by giving off N₂."], "caution": "The crystal's structure or ground state is in some doubt; see the notes after the results.", "values": {"band_gap_eV": 0.0, "gap_of_one_spin_eV": 7.92}, "structure": {"cell": {"a": 5.047, "c": 4.725}, "sites": [["Fr", "1a", 0, 0, 0], ["N", "4h", "1/3", "2/3", 0.3805]], "relaxed_in": "r²SCAN+rVV10", "starting_structure": "a guess, made by putting other elements into another crystal's structure, with its cell estimated from like compounds, by learned potentials and a fit to DFT's volumes"}, "ground_state": {"method": "r²SCAN+rVV10", "program": "dft", "energy_above_hull_meV_per_atom": 0, "band_gap_eV": 0.0, "band_gap_with_spin_orbit_eV": 0.0, "magnetic_order": "ferromagnetic"}, "notes_on_the_results": {"notes": ["It is a half-metal in HSE06: the minority spin has a gap of 7.92 eV, with the Fermi level about 7.8 eV above the gap's lower edge.", "In r²SCAN+rVV10 it isn't a half-metal.", "The remaining notes are on the crystal's structure and ground state.", "The crystal's relaxation began in space group P2_1/c with 10 atoms in the primitive cell, and ended within 0.03 Å of the higher symmetry of space group P6/mmm.", "DFT often gives a metal weak moments that the real one lacks, so this one's may not be real."]}, "run_times": {"this_property": ["HSE06 single point with band energies (5 atoms, 162 k-points, bands at 10 k-points, spin-polarised): 63 s on 16 vCPUs (Intel Xeon)."]}}